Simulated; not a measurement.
{"molecule": "Ir(hfac)(cod)", "what": "How (1,5-cyclooctadiene)(hexafluoroacetylacetonato)iridium ionises, takes up an electron and breaks into ions, in the gas", "formula": "C13H13F6IrO2", "ligands": {"hfac": "hexafluoroacetylacetonato", "cod": "1,5-cyclooctadiene"}, "about": "Each species is calculated as one molecule in vacuum, in its lowest form found. Molecules are chosen to fill series, and some have never been made.", "series": ["The ions of Ir(cod)X, in the gas", "The ions of Ir(hfac)L (L neutral), in the gas", "Ions by the loss of X from Ir(cod)X, in the gas", "Ions by the loss of hfac from Ir(hfac)L (L neutral), in the gas", "Ions by the loss of cod from Ir(cod)X, in the gas", "Ions by the loss of L from Ir(hfac)L (L neutral), in the gas"], "method": {"program": "PySCF 2.15.1, with density fitting. Our own code converges most of its orbitals, by direct minimisation, moves the atoms, and does some of its sums in a faster order.", "structures": "Relaxed in ωB97X-D3(BJ) and def2-TZVP (def2-SVP on C and H past 12 atoms), with core potentials beyond Kr, and with diffuse s and p functions for an anion. Differences of its forces gave the harmonic vibrations. Hirshfeld's charges and spins rest on spherical, spin-restricted Hartree–Fock atoms in their ground configurations, with fractional fillings.", "search": "A neutral's shapes, conformers and spins were searched with the learned potential OrbMol-v2, and then with DFT. Each ion was relaxed in its likely spins, first in def2-SVP, from the neutral's structure, from forms that the potential proposed and, with up to 8 atoms, from stretched and bent ones. It's the lowest form that any start reached, even if its bonds changed. Other isomers weren't searched for, and may lie lower.", "energies": "Differences of single points on those structures, with all electrons and scalar relativity (X2C), in x2c-TZVPPall with diffuse s, p and d functions (on H, x2c-TZVPall with a diffuse s). Each electronic state is the lowest found in ωB97X-D3(BJ), and the other methods start from it. Open shells are unrestricted, and so is a singlet where that was found to lower it. The main method is ωB97M-V, whose VV10 term is added after convergence, and B2GP-PLYP is a double hybrid. Each species has the spin that is lowest in ωB97M-V, unless all three other functionals put another lower. PBE0, and r²SCAN more so, tend to spread a hole or an extra electron too widely, which makes such ions too stable. An anion counts only if it holds its electron, in ωB97M-V and at its own structure, since the energy of one that doesn't depends on the basis.", "shared_terms": "Every method's value includes the same spin–orbit shift, from two-component X2C with Boettger's screening, in a split-valence basis, with 30% exact and 70% non-collinear Slater exchange, whose spin part is scaled where a transition metal's spin would otherwise change. In tests that scaling itself lowered a state by up to 0.14 eV (2% of an ionisation energy), and which states had it isn't recorded. The shift can also miss much of a degenerate level's lowering, which matters most in small radicals of heavy metals. Adiabatic values and thresholds are for 0 K, with the same unscaled zero-point energies. Vertical ones have none. An affinity is positive where the anion lies below the neutral.", "neutrals_whose_search_was_refined_in_PBE0-D3(BJ)_in_dft": ["Ir(hfac)(cod)", "Ir(cod)", "hfac", "Ir(hfac)", "cod"]}, "checks_against_measurements": ["On 24 measured vertical ionisation energies of transition metals' compounds (d⁰ and d¹⁰ halides and oxides, metallocenes and two carbonyls), ωB97M-V is off by a mean of 0.22 eV (2.3%), which passes the limit of 5% that was set beforehand, as do its trends. It had no case like this one, so this counts as unchecked.", "On 23 measured adiabatic ionisation energies of transition metals' compounds (small oxides, carbonyls, Cp compounds and three monofluorides), ωB97M-V is off by a mean of 0.22 eV (2.9%), which passes the limit of 5% that was set beforehand, as do its trends. It had no case like this one, so this counts as unchecked.", "On 36 measured adiabatic electron affinities of transition metals' compounds (mostly oxides and carbonyls, with only two halides), ωB97M-V is off by a mean of 0.20 eV (9.8%), which passes the limit of 12% that was set beforehand, as do its trends. It had no case like this one, so this counts as unchecked.", "On 14 measured vertical detachment energies (two thirds of them of metal halides' closed-shell anions), ωB97M-V is off by a mean of 0.13 eV (2.7%), but that is too few to judge. It gave no value for 1 more. Its mean signed error is -2.0%, and its largest is 0.22 eV. Its differences between related molecules are 17% off, and 5 of the 5 that are clearly not zero have the right sign. The other methods' mean errors are PBE0-D3(BJ) 11.1% on 14, r²SCAN-D4 15.0% on 14, B2GP-PLYP-D3(BJ) 5.4% on 14, CCSD(T) 1.2% on 14.", "On 16 measured thresholds of dissociative ionisation (of halomethanes, three hydrides and three carbonyls), ωB97M-V is off by a mean of 0.25 eV (2.1%), which passes the limit of 3% that was set beforehand, as do its trends. It had no case like this one, so this counts as unchecked.", "Vertical affinities and the other thresholds have no check of their own."], "check_of_the_search": "120 of these molecules, of up to 25 atoms, were drawn at random and calculated again from other starts, with twice the search. Of 63 main-group ones, 59 kept their ionisation energies and adiabatic affinity within 0.05 eV (about 0.5% of an ionisation energy), and in 1 a value changed by over 0.2 eV or only one search found the ion. Of 57 with a transition metal, 54 kept their ionisation energies and adiabatic affinity within 0.05 eV (about 0.5% of an ionisation energy), and in none a value changed by over 0.2 eV or only one search found the ion.", "check_in_a_second_code": "Psi4 1.11 repeated ωB97M-V's single points for 56 small molecules drawn at random, from its own first guess and with no search for the electronic state. Of 99 adiabatic ionisation energies and affinities, 88 agree within 0.02 eV (about 0.2% of an ionisation energy, or 1% of an affinity), and 9 differ by over 0.1 eV. In 8 of those Psi4's total energies are the higher, as they would be if it stopped in a higher state. The median difference is 0.3 meV. ", "doubts": ["Some of these results are doubtful; see the notes after them."], "ionisation": {"vertical_ionisation_energy": {"eV": {"ωB97M-V": 7.55, "PBE0-D3(BJ)": 7.5, "r²SCAN-D4": 7.47, "B2GP-PLYP-D3(BJ)": 7.82}, "agreement": "They agree on its sign, and span 0.35 eV (5% of ωB97M-V's).", "of_which_eV": {"spin–orbit": -0.1}}, "adiabatic_ionisation_energy": {"eV": {"ωB97M-V": 7.37, "PBE0-D3(BJ)": 7.36, "r²SCAN-D4": 7.37, "B2GP-PLYP-D3(BJ)": 7.69}, "agreement": "They agree on its sign, and span 0.33 eV (4% of ωB97M-V's).", "of_which_eV": {"zero-point": 0.01, "spin–orbit": -0.12}}, "the_ion's_relaxation_from_the_neutral's_structure_in_ωB97M-V_eV": -0.16, "the_orbital_that_is_emptied_in_ωB97M-V": {"percent_on": {"Ir 5d": 83, "Ir 6s": 8}, "rms_radius_Å": 1.3, "without_that_electron_it_is_a": "doublet"}}, "attachment": {"vertical_electron_affinity": {"eV": {"ωB97M-V": 1.26, "PBE0-D3(BJ)": 1.35, "r²SCAN-D4": 1.34, "B2GP-PLYP-D3(BJ)": 1.17}, "agreement": "They agree on its sign, and span 0.18 eV (14% of ωB97M-V's).", "of_which_eV": {"spin–orbit": 0.01}}, "adiabatic_electron_affinity": {"eV": {"ωB97M-V": 1.74, "PBE0-D3(BJ)": 1.79, "r²SCAN-D4": 1.87, "B2GP-PLYP-D3(BJ)": 1.65}, "agreement": "They agree on its sign, and span 0.22 eV (13% of ωB97M-V's).", "of_which_eV": {"zero-point": 0.11, "spin–orbit": 0.01}}, "anion's_vertical_detachment_energy": {"eV": {"ωB97M-V": 2.06, "PBE0-D3(BJ)": 2.1, "r²SCAN-D4": 2.05, "B2GP-PLYP-D3(BJ)": 1.9}, "agreement": "They agree on its sign, and span 0.20 eV (10% of ωB97M-V's).", "of_which_eV": {"spin–orbit": 0.01}}, "the_ion's_relaxation_from_the_neutral's_structure_in_ωB97M-V_eV": -0.37, "the_extra_electron's_orbital_in_the_relaxed_anion_in_ωB97M-V": {"percent_on": {"C 2p": 60, "O 2p": 29, "F 2p": 4, "beyond the free atoms' filled and partly filled shells": 4}, "rms_radius_Å": 2.1, "without_that_electron_it_is_a": "singlet"}}, "breaking": {"a_threshold_is": "The least energy that an electron has to bring, for two parts at rest in their lowest forms. An ion can appear later than that, since no barrier or rate of breaking is calculated, and attachment happens only at the molecule's resonances, which aren't calculated either. A negative threshold means that the step gives out energy. To break a bond into neutrals or an ion pair, an electron usually has to excite the molecule first, which can take several eV more than the energy given. Only the breaks that are listed were calculated, and another, such as one within a ligand or the loss of H2 or HX, may need less.", "breaks": [{"parts": [{"species": "Ir(cod)", "name": "(1,5-cyclooctadiene)iridium", "spins": {"Ir(cod)": "doublet", "Ir(cod)⁺": "singlet", "Ir(cod)⁻": "triplet"}, "in_ωB97M-V_eV": {"adiabatic ionisation energy": 5.85, "adiabatic electron affinity": 0.38}}, {"species": "hfac", "name": "the neutral radical of the hexafluoroacetylacetonato ligand", "spins": {"hfac": "doublet", "hfac⁺": "singlet", "hfac⁻": "singlet"}, "in_ωB97M-V_eV": {"adiabatic ionisation energy, to hfac⁺ (rearranged)": 9.98, "adiabatic electron affinity": 4.0}, "notes": ["hfac⁺ has 1 new C–O contact at a bonding distance (1.57 Å).", "In the search's def2-SVP, the lowest form with the neutral's bonds is a triplet 0.9 eV higher, which may not be a minimum.", "In ωB97M-V the form found of hfac⁺ lies 0.07 eV above CF3C(O)CHCO and CF3⁺, so it's at best metastable, and a loose complex of those would be lower."]}], "thresholds": [{"bond dissociation energy at 0 K": "Ir(hfac)(cod) → Ir(cod) + hfac", "eV": {"ωB97M-V": 5.46, "PBE0-D3(BJ)": 5.39, "r²SCAN-D4": 5.49, "B2GP-PLYP-D3(BJ)": 5.72}, "agreement": "They agree on its sign, and span 0.33 eV (6% of ωB97M-V's).", "of_which_eV": {"zero-point": -0.2, "spin–orbit": -0.01}}, {"dissociative ionisation": "e⁻ + Ir(hfac)(cod) → Ir(cod)⁺ + hfac + 2 e⁻", "eV": {"ωB97M-V": 11.3, "PBE0-D3(BJ)": 11.18, "r²SCAN-D4": 11.3, "B2GP-PLYP-D3(BJ)": 11.5}, "agreement": "They agree on its sign, and span 0.32 eV (3% of ωB97M-V's).", "of_which_eV": {"zero-point": -0.13, "spin–orbit": 0.01}, "dissociation_energy_of_Ir(hfac)(cod)⁺_into_these_in_ωB97M-V_eV": 3.93}, {"dissociative ionisation": "e⁻ + Ir(hfac)(cod) → Ir(cod) + hfac⁺ (rearranged) + 2 e⁻", "eV": {"ωB97M-V": 15.44, "PBE0-D3(BJ)": 15.43, "r²SCAN-D4": 15.56, "B2GP-PLYP-D3(BJ)": 15.68}, "agreement": "They agree on its sign, and span 0.25 eV (2% of ωB97M-V's).", "of_which_eV": {"zero-point": -0.17, "spin–orbit": -0.01}, "dissociation_energy_of_Ir(hfac)(cod)⁺_into_these_in_ωB97M-V_eV": 8.07}, {"dissociative attachment": "e⁻ + Ir(hfac)(cod) → Ir(cod)⁻ + hfac", "eV": {"ωB97M-V": 5.08, "PBE0-D3(BJ)": 4.96, "r²SCAN-D4": 4.93, "B2GP-PLYP-D3(BJ)": 5.29}, "agreement": "They agree on its sign, and span 0.36 eV (7% of ωB97M-V's).", "of_which_eV": {"zero-point": -0.24, "spin–orbit": -0.03}, "dissociation_energy_of_Ir(hfac)(cod)⁻_into_these_in_ωB97M-V_eV": 6.81}, {"dissociative attachment": "e⁻ + Ir(hfac)(cod) → Ir(cod) + hfac⁻", "eV": {"ωB97M-V": 1.46, "PBE0-D3(BJ)": 1.4, "r²SCAN-D4": 1.47, "B2GP-PLYP-D3(BJ)": 1.55}, "agreement": "They agree on its sign, and span 0.15 eV (10% of ωB97M-V's).", "of_which_eV": {"zero-point": -0.19, "spin–orbit": -0.01}, "dissociation_energy_of_Ir(hfac)(cod)⁻_into_these_in_ωB97M-V_eV": 3.19}, {"ion pair": "e⁻ + Ir(hfac)(cod) → Ir(cod)⁺ + hfac⁻ + e⁻", "eV": {"ωB97M-V": 7.3, "PBE0-D3(BJ)": 7.19, "r²SCAN-D4": 7.28, "B2GP-PLYP-D3(BJ)": 7.33}, "agreement": "They agree on its sign, and span 0.14 eV (2% of ωB97M-V's).", "of_which_eV": {"zero-point": -0.12, "spin–orbit": 0.01}}]}, {"parts": [{"species": "Ir(hfac)", "name": "(hexafluoroacetylacetonato)iridium", "spins": {"Ir(hfac)": "singlet", "Ir(hfac)⁺": "doublet", "Ir(hfac)⁻": "doublet"}, "in_ωB97M-V_eV": {"adiabatic ionisation energy": 7.8, "adiabatic electron affinity": 1.75}}, {"species": "cod", "name": "1,5-cyclooctadiene", "spins": {"cod": "singlet", "cod⁺": "doublet"}, "in_ωB97M-V_eV": {"adiabatic ionisation energy": 8.54}, "notes": ["No form of cod⁻ was found that holds its electron and lies less than 1 eV above cod, in ωB97X-D3(BJ) and without zero-point energy."]}], "thresholds": [{"bond dissociation energy at 0 K": "Ir(hfac)(cod) → Ir(hfac) + cod", "eV": {"ωB97M-V": 5.1, "PBE0-D3(BJ)": 5.24, "r²SCAN-D4": 5.29, "B2GP-PLYP-D3(BJ)": 5.51}, "agreement": "They agree on its sign, and span 0.41 eV (8% of ωB97M-V's).", "of_which_eV": {"zero-point": -0.09, "spin–orbit": -0.1}}, {"dissociative ionisation": "e⁻ + Ir(hfac)(cod) → Ir(hfac)⁺ + cod + 2 e⁻", "eV": {"ωB97M-V": 12.9, "PBE0-D3(BJ)": 13.12, "r²SCAN-D4": 13.25, "B2GP-PLYP-D3(BJ)": 13.59}, "agreement": "They agree on its sign, and span 0.69 eV (5% of ωB97M-V's).", "of_which_eV": {"zero-point": -0.08, "spin–orbit": -0.27}, "dissociation_energy_of_Ir(hfac)(cod)⁺_into_these_in_ωB97M-V_eV": 5.53}, {"dissociative ionisation": "e⁻ + Ir(hfac)(cod) → Ir(hfac) + cod⁺ + 2 e⁻", "eV": {"ωB97M-V": 13.63, "PBE0-D3(BJ)": 13.58, "r²SCAN-D4": 13.53, "B2GP-PLYP-D3(BJ)": 14.03}, "agreement": "They agree on its sign, and span 0.50 eV (4% of ωB97M-V's).", "of_which_eV": {"zero-point": -0.16, "spin–orbit": -0.1}, "dissociation_energy_of_Ir(hfac)(cod)⁺_into_these_in_ωB97M-V_eV": 6.26}, {"dissociative attachment": "e⁻ + Ir(hfac)(cod) → Ir(hfac)⁻ + cod", "eV": {"ωB97M-V": 3.34, "PBE0-D3(BJ)": 3.45, "r²SCAN-D4": 3.41, "B2GP-PLYP-D3(BJ)": 4.04}, "agreement": "They agree on its sign, and span 0.70 eV (21% of ωB97M-V's).", "of_which_eV": {"zero-point": -0.18, "spin–orbit": -0.12}, "dissociation_energy_of_Ir(hfac)(cod)⁻_into_these_in_ωB97M-V_eV": 5.08}, {"ion pair": "e⁻ + Ir(hfac)(cod) → Ir(hfac)⁻ + cod⁺ + e⁻", "eV": {"ωB97M-V": 11.88, "PBE0-D3(BJ)": 11.79, "r²SCAN-D4": 11.66, "B2GP-PLYP-D3(BJ)": 12.56}, "agreement": "They agree on its sign, and span 0.90 eV (8% of ωB97M-V's).", "of_which_eV": {"zero-point": -0.25, "spin–orbit": -0.12}}]}], "notes": ["In ωB97M-V the lowest dissociative ionisation here is e⁻ + Ir(hfac)(cod) → Ir(cod)⁺ + hfac + 2 e⁻, at 11.30 eV. It's the lowest in the other methods too.", "In ωB97M-V the lowest dissociative attachment here is e⁻ + Ir(hfac)(cod) → Ir(cod) + hfac⁻, at 1.46 eV. It's the lowest in the other methods too."]}, "structures": [{"species": "Ir(hfac)(cod)", "spin": "singlet", "in_ωB97X-D3(BJ)": {"parts": [{"part": "Ir", "count": 1, "Hirshfeld_charge_e": 0.2}, {"part": "hfac", "count": 1, "distances_Å": {"Ir–O": [2.073, 2.074]}, "Hirshfeld_charge_e": -0.23}, {"part": "cod", "count": 1, "distances_Å": {"Ir–C": [2.084, 2.084, 2.097, 2.097]}, "Hirshfeld_charge_e": 0.02}], "angles_degrees": {"O–Ir–O": [90], "O–Ir–cod": [135]}, "zero_point_energy_eV": 6.919, "atoms_Å": "Ir 0.000 0.000 0.000; F -2.237 -3.772 1.770; C -1.445 -4.045 0.723; F -0.305 -4.578 1.188; F -2.059 -4.973 -0.029; C -1.139 -2.748 -0.059; O -0.568 -1.882 0.657; C -1.507 -2.671 -1.408; C -1.283 -1.538 -2.200; C -1.734 -1.563 -3.678; F -2.683 -0.636 -3.879; F -0.697 -1.283 -4.480; F -2.234 -2.753 -4.048; O -0.753 -0.441 -1.881; H -1.989 -3.532 -1.862; C 2.543 1.561 -0.177; C 2.449 1.234 1.323; C 1.323 0.245 1.609; C 0.011 0.642 1.983; C -0.462 2.079 2.097; C -0.076 2.918 0.867; C -0.006 2.060 -0.393; C 1.195 1.470 -0.869; H 2.997 2.556 -0.341; H 3.209 0.833 -0.666; H 3.403 0.808 1.668; H 2.298 2.148 1.917; H 1.644 -0.749 1.946; H -0.563 -0.075 2.583; H -0.084 2.540 3.028; H -1.560 2.054 2.188; H 0.888 3.426 1.022; H -0.816 3.720 0.719; H -0.778 2.265 -1.146; H 1.250 1.278 -1.949"}}, {"species": "Ir(hfac)(cod)⁺", "spin": "doublet", "⟨S²⟩_in_ωB97M-V": 0.75, "spins_relaxed": ["doublet", "quartet"], "starts_relaxed": {"by the learned potential": 30, "by DFT": 4}, "in_ωB97X-D3(BJ)": {"parts": [{"part": "Ir", "count": 1, "Hirshfeld_charge_e": 0.48, "Hirshfeld_spin": 0.93}, {"part": "hfac", "count": 1, "distances_Å": {"Ir–O": [2.027, 2.028]}, "Hirshfeld_charge_e": -0.03, "Hirshfeld_spin": 0.03}, {"part": "cod", "count": 1, "distances_Å": {"Ir–C": [2.146, 2.146, 2.151, 2.151]}, "Hirshfeld_charge_e": 0.54, "Hirshfeld_spin": 0.04}], "angles_degrees": {"O–Ir–O": [90], "O–Ir–cod": [135]}, "zero_point_energy_eV": 6.934, "atoms_Å": "Ir 0.000 0.000 0.000; F -2.190 -3.710 1.806; C -1.421 -4.012 0.754; F -0.263 -4.512 1.196; F -2.039 -4.937 0.019; C -1.142 -2.725 -0.056; O -0.561 -1.837 0.646; C -1.523 -2.648 -1.396; C -1.287 -1.520 -2.184; C -1.713 -1.519 -3.671; F -2.455 -0.438 -3.923; F -0.614 -1.477 -4.433; F -2.415 -2.608 -3.985; O -0.723 -0.431 -1.845; H -2.021 -3.504 -1.846; C 2.543 1.583 -0.185; C 2.457 1.276 1.322; C 1.348 0.285 1.652; C 0.046 0.649 2.045; C -0.482 2.068 2.120; C -0.083 2.930 0.907; C 0.009 2.117 -0.379; C 1.195 1.550 -0.880; H 3.017 2.563 -0.361; H 3.190 0.842 -0.678; H 3.413 0.853 1.660; H 2.309 2.193 1.909; H 1.663 -0.730 1.928; H -0.522 -0.104 2.606; H -0.141 2.532 3.061; H -1.579 2.012 2.191; H 0.873 3.443 1.078; H -0.831 3.722 0.765; H -0.794 2.268 -1.113; H 1.216 1.332 -1.955"}}, {"species": "Ir(hfac)(cod)⁻", "spin": "doublet", "⟨S²⟩_in_ωB97M-V": 0.78, "spins_relaxed": ["doublet", "quartet"], "starts_relaxed": {"by the learned potential": 26, "by DFT": 4}, "in_ωB97X-D3(BJ)": {"parts": [{"part": "Ir", "count": 1, "Hirshfeld_charge_e": 0.29, "Hirshfeld_spin": 0.0}, {"part": "hfac", "count": 1, "distances_Å": {"Ir–O": [2.036, 2.037]}, "Hirshfeld_charge_e": -0.97, "Hirshfeld_spin": 0.98}, {"part": "cod", "count": 1, "distances_Å": {"Ir–C": [2.07, 2.07, 2.086, 2.086]}, "Hirshfeld_charge_e": -0.32, "Hirshfeld_spin": 0.01}], "angles_degrees": {"O–Ir–O": [93], "O–Ir–cod": [134]}, "zero_point_energy_eV": 6.808, "atoms_Å": "Ir 0.000 0.000 0.000; F 2.720 2.249 4.047; C 1.970 2.470 2.938; F 2.710 3.294 2.143; F 0.911 3.224 3.342; C 1.549 1.209 2.237; O 0.779 1.456 1.190; C 1.983 -0.033 2.703; C 1.665 -1.261 2.124; C 2.185 -2.538 2.722; F 2.967 -2.345 3.815; F 1.187 -3.378 3.118; F 2.934 -3.265 1.846; O 0.915 -1.481 1.056; H 2.618 -0.043 3.588; C -2.634 -0.780 -1.309; C -2.816 0.652 -0.771; C -1.485 1.344 -0.524; C -0.421 1.415 -1.473; C -0.528 0.826 -2.880; C 0.024 -0.611 -2.928; C -0.111 -1.321 -1.590; C -1.317 -1.389 -0.828; H -2.671 -0.790 -2.411; H -3.475 -1.412 -0.978; H -3.462 1.251 -1.444; H -3.340 0.605 0.199; H -1.520 2.144 0.228; H 0.268 2.263 -1.368; H -1.578 0.853 -3.218; H 0.028 1.462 -3.590; H -0.453 -1.194 -3.741; H 1.100 -0.572 -3.165; H 0.613 -2.131 -1.429; H -1.414 -2.245 -0.147"}}], "notes_on_the_results": {"doubts": ["The double hybrid lies 0.68 eV outside the other functionals' range for e⁻ + Ir(hfac)(cod) → Ir(hfac)⁻ + cod⁺ + e⁻. Either side may be wrong, as where one determinant describes a species badly.", "In ωB97M-V, Ir(hfac)⁻ is a mixture of spins (⟨S²⟩ is 1.35, against 0.75 for a pure doublet), and no energy is corrected for that."]}, "run_times": ["ωB97X-D3(BJ) relaxations of a neutral species, with its vibrations, and its single points in four functionals and with spin–orbit coupling, and its ions at that structure, its Hartree–Fock orbitals and its dipole in small fields, in PySCF (35 atoms): 5,994 s on 32 vCPUs (Intel Xeon).", "search over the ions' shapes, conformers and spins, with the learned potential OrbMol-v2, 5 runs (14 to 35 atoms): 44 to 283 s each on 4 vCPUs (AMD EPYC, Intel Xeon).", "ωB97X-D3(BJ) relaxations of a cation, with its vibrations, and its single points in four functionals and with spin–orbit coupling, in PySCF (35 atoms): 8,439 s on 32 vCPUs (AMD EPYC).", "ωB97X-D3(BJ) relaxations of an anion, with its vibrations, and its single points in four functionals and with spin–orbit coupling, in PySCF (35 atoms): 10,243 s on 32 vCPUs (Intel Xeon).", "ωB97X-D3(BJ) relaxations of a neutral species, with its vibrations, and its single points in four functionals and with spin–orbit coupling, and its ions at that structure, its Hartree–Fock orbitals and its dipole in small fields, in PySCF, 3 runs (14 to 21 atoms): 1,378 to 2,093 s each on 16 vCPUs (AMD EPYC, Intel Xeon).", "ωB97X-D3(BJ) relaxations of a cation, with its vibrations, and its single points in four functionals and with spin–orbit coupling, in PySCF, 3 runs (14 to 21 atoms): 530 to 1,650 s each on 16 vCPUs (AMD EPYC).", "ωB97X-D3(BJ) relaxations of an anion, with its vibrations, and its single points in four functionals and with spin–orbit coupling, in PySCF, 3 runs (14 to 21 atoms): 806 to 5,999 s each on 16 vCPUs (AMD EPYC).", "ωB97X-D3(BJ) relaxations of a neutral species, with its vibrations, and its single points in four functionals and with spin–orbit coupling, and its ions at that structure, its Hartree–Fock orbitals and its dipole in small fields, in PySCF (20 atoms): 596 s on 8 vCPUs (AMD EPYC).", "ωB97X-D3(BJ) relaxations of a cation, with its vibrations, and its single points in four functionals and with spin–orbit coupling, in PySCF (20 atoms): 1,053 s on 8 vCPUs (AMD EPYC).", "ωB97X-D3(BJ) relaxations of an anion, in PySCF (20 atoms): 167 s on 8 vCPUs (AMD EPYC)."]}